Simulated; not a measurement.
{"formula": "MnBr2·2H2O", "space_group": "C2/m", "property": "dielectric response", "method": {"name": "r²SCAN+U+rVV10 (U = 1.7 eV on Mn) finite displacements for the vibrations and the Born charges, by forces and Berry phases, and HSE06 perturbation theory for the electronic permittivity, at 0 K, in its magnetic order", "program": "dft", "known_error": "In our tests of this method on magnetic insulators in which HSE06 gave a value, most of them with a U, the electronic permittivity was typically 5% from the measured one (12 crystals, whose mean errors reached 10%), and the static one typically 7% (15, many measured at room temperature, whose mean errors reached 21%), but no tested crystal was molecular or hydrogen-bonded or was made of layers or chains."}, "notes": ["Harmonic stretches of bonds to H lie several per cent above the real ones.", "Any group that turns in the real crystal, and would add to the static permittivity, is held here in one orientation.", "The indices and the reflectance, at normal incidence, hold well below the gap and above the vibrations, and the polarisability is by Clausius and Mossotti's relation. A single permittivity is a mean over directions, and the single index and the reflectance follow from the mean electronic permittivity. The principal indices are listed lowest first, and the birefringence is their spread.", "Tensors have x along a and y in the plane of a and b, and a Born tensor is that of the atom at its site's listed position, with a row for each direction of the field.", "The listed frequencies are harmonic, at Γ and transverse, with each degenerate set given once, and a negative one is imaginary. Stability away from Γ wasn't calculated.", "The remaining notes are on the crystal's structure and ground state.", "In our tests on oxides of divalent Mn or Ni, the gap in r²SCAN with a U was mostly too narrow, by up to 1.8 eV.", "r²SCAN+U+rVV10 can choose the wrong magnetic order, or give one to a crystal that really has none."], "caution": "Some of these results are doubtful; see the notes after them.", "structure": {"cell": {"a": 7.644, "b": 8.841, "c": 3.861, "beta": 97.43}, "sites": [["Mn", "2a", 0, 0, 0], ["O", "4g", 0, 0.2399, 0], ["H", "8j", 0.0784, 0.3053, 0.1524], ["Br", "4i", 0.2505, 0, 0.5514]], "relaxed_in": "r²SCAN+U+rVV10 (U = 1.7 eV on Mn)", "starting_structure": "a calculated one from the Materials Project"}, "values": {"static_permittivity": 7.77, "electronic_permittivity": 2.97, "ionic_permittivity": 4.8, "refractive_index": 1.72, "principal_refractive_indices": [1.656, 1.709, 1.798], "birefringence": 0.143, "reflectance_below_the_gap": 0.07, "electronic_polarisability_Å3_per_formula_unit": 12.2, "static_permittivity_tensor": [[9.53, 0, -3.67], [0, 4.4, 0], [-3.67, 0, 9.36]], "electronic_permittivity_tensor": [[3.02, 0, 0.15], [0, 2.74, 0], [0.15, 0, 3.13]], "born_charges_e": [{"site": "Mn", "mean": 2.34, "tensor": [[2.25, 0, -0.03], [0, 2.1, 0], [0.05, 0, 2.68]]}, {"site": "O", "mean": -1.24, "tensor": [[-1.12, 0, -0.27], [0, -1.5, 0], [-0.24, 0, -1.11]]}, {"site": "H", "mean": 0.61, "tensor": [[0.62, 0.32, 0.23], [0.3, 0.62, 0.3], [0.2, 0.25, 0.58]]}, {"site": "Br", "mean": -1.14, "tensor": [[-1.26, 0, -0.17], [0, -0.79, 0], [-0.18, 0, -1.38]]}], "infrared_active_frequencies_cm-1": [103, 125, 136, 162, 180, 303, 382, 445, 578, 1603, 3525, 3597], "permittivity_that_each_adds": [1.95, 0.47, 0.32, 0.67, 0.49, 0.74, 0.04, 0.0, 0.04, 0.02, 0.02, 0.03], "other_optical_frequencies_cm-1": [-8, 88, 114, 128, 165, 340, 350, 485, 568, 1624, 3529, 3578], "highest_polar_longitudinal_frequency_cm-1": 3653}, "ground_state": {"method": "r²SCAN+U+rVV10", "program": "dft", "energy_above_hull_meV_per_atom": 0, "magnetic_order": "antiferromagnetic"}, "notes_on_the_results": {"notes": ["Those differ slightly, which adds to the error of any difference between the runs, and can by itself fail a check.", "Perturbation theory here doesn't take r²SCAN with spin, so the electronic permittivity is HSE06's, on the same structure. The field's k-mesh was a little too coarse. So HSE06's response is corrected by half of the change that PBEsol+U shows from that mesh to a converged one, since HSE06's electronic permittivity changed by about that share in our tests. Uncorrected, the mean electronic permittivity is 2.95.", "Of the 4.80 that the ions add to the mean permittivity, 1.95 comes from the vibration at 103 cm⁻¹ (kinetic energy 61% O and 38% Mn), 0.74 from that at 303 cm⁻¹ (94% H) and 0.67 from that at 162 cm⁻¹ (60% Mn, 20% O and 13% H).", "The lowest optical vibration's kinetic energy is 67% Br and 31% O, and the highest one's 92% H.", "The lowest frequency is too near zero to tell whether the crystal would distort, since for such a vibration a real one under 27 cm⁻¹ can't be told from an imaginary one.", "The structure's symmetry forbids piezoelectricity.", "For comparison, the crystal was relaxed again and calculated wholly in PBEsol, with a U of 3.9 eV on Mn, without dispersion forces. Its volume there is 3.1% larger. Its gap on the k-mesh is then 3.69 eV. That gives a mean electronic permittivity of 3.13 and a static one of 7.33, with the lowest vibration at 25 cm⁻¹. That relaxation, and any run in PBEsol with phonons or Berry phases, count in this record's times, but not in its values."]}, "run_times": {"this_property": ["r²SCAN+U+rVV10 finite-difference Γ-point phonons with their ground state (36 atoms, 24 k-points, spin-polarised): 6.9 min on 16 vCPUs (Intel Xeon).", "r²SCAN+U+rVV10 single point with Berry-phase polarisation, 31 runs (36 atoms, 48 k-points, spin-polarised): 9 to 47 s each on 16 vCPUs, summing to 15 min.", "HSE06 single point (36 atoms, 9 k-points, spin-polarised): 28 s on 16 vCPUs (Intel Xeon).", "HSE06 DFPT permittivity and Born charges with their ground state (36 atoms, 9 k-points, spin-polarised): 12 min on 32 vCPUs (AMD EPYC).", "PBEsol+U single point (36 atoms, 24 k-points, spin-polarised): 9 s on 16 vCPUs (AMD EPYC).", "PBEsol+U single point (36 atoms, 75 k-points, spin-polarised): 20 s on 16 vCPUs (AMD EPYC).", "PBEsol+U single point with band energies, 3 runs (36 atoms, 75 k-points, spin-polarised): from 10 s (bands at 15 k-points) to 39 s (bands at 38 k-points) on 16 vCPUs, summing to 82 s.", "PBEsol+U DFPT permittivity and Born charges with their ground state (36 atoms, 9 k-points, spin-polarised): 55 s on 16 vCPUs (AMD EPYC).", "PBEsol+U DFPT permittivity and Born charges with their ground state (36 atoms, 24 k-points, further k-points of its own for the field's response, spin-polarised): 35 s on 16 vCPUs (Intel Xeon).", "PBEsol+U relaxation, 2 runs (36 atoms, spin-polarised): 16 s (72 k-points, 2 steps) and 18 s (24 k-points, 9 steps) on 16 vCPUs (AMD EPYC).", "PBEsol+U single point with band energies, 3 runs (36 atoms, 72 k-points, spin-polarised): from 20 s (bands at 26 k-points) to 28 s (bands at 52 k-points) on 16 vCPUs (AMD EPYC), summing to 74 s.", "PBEsol+U DFPT Γ-point phonons, permittivity and Born charges with their ground state (36 atoms, 18 k-points, further k-points of its own for the field's response, spin-polarised): 81 s on 16 vCPUs (AMD EPYC).", "Together these used 14 vCPU-hours."]}}